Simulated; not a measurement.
{"formula": "Ni9Ge2Sb", "space_group": "P4/mmm", "property": "relaxed structure and formation energy", "method": {"name": "r²SCAN", "program": "dft", "known_error": "On alloys and other crystals with few anions or none in our tests, it missed measured formation enthalpies by 0.05 eV per atom and volumes by 1.5% on average. Its competing phases and elements may have used any of our builds. Put on one zero, their energies agreed within 0.13 meV per atom in nine of ten, but about one magnetic run in fifty ended in another state."}, "notes": ["A learned potential took the relaxation's first steps, and DFT finished it. No distortion of lower symmetry was looked for, except any that an order of spins or orbitals brings, so the crystal may be unstable against one.", "The values with spin–orbit coupling rest on a further run, with no atom moved. All the others leave it out.", "The hull is built from a list of measured and predicted phases of these elements, in the same method. Most of those were relaxed by a learned potential and then loosely by DFT, which in a few left the potential's cell as it was.", "In our tests the cohesive energies of 22 transition metals missed by 0.4 eV per atom on average, and a compound carries its elements' errors in proportion.", "The states at the Fermi level are averaged over about 0.1 eV.", "A label such as Ni1 counts that element's sites, in the structure's order.", "The formation energy is relative to ferromagnetic fcc Ni, diamond Ge and rhombohedral Sb.", "Our list of phases has no other structure of this formula, so none was compared."], "structure": {"cell": {"a": 3.595, "c": 10.708}, "sites": [["Ni", "1a", 0, 0, 0], ["Ni", "2e", 0, 0.5, 0.5], ["Ni", "2g", 0, 0, 0.3373], ["Ni", "4i", 0, 0.5, 0.1764], ["Ge", "2h", 0.5, 0.5, 0.3392], ["Sb", "1c", 0.5, 0.5, 0]], "relaxed_in": "r²SCAN", "before_relaxation": {"source": "a calculated one from the Alexandria database", "space_group": "P4/mmm", "cell": {"a": 3.638, "c": 10.836}, "sites": [["Ni", "1a", 0, 0, 0], ["Ni", "2e", 0, 0.5, 0.5], ["Ni", "2g", 0, 0, 0.3374], ["Ni", "4i", 0, 0.5, 0.1763], ["Ge", "2h", 0.5, 0.5, 0.3389], ["Sb", "1c", 0.5, 0.5, 0]]}}, "values": {"formation_energy_eV_per_atom": -0.188, "energy_above_hull_meV_per_atom": 17, "cohesive_energy_eV_per_atom": 4.54, "band_gap_eV": 0.0, "states_at_fermi_level_per_eV_per_atom": 0.32, "unenhanced_sommerfeld_coefficient_mJ_per_K2_per_mol_of_atoms": 0.76, "density_g_per_cm3": 9.54, "volume_Å3_per_atom": 11.53, "magnetic_order": "none", "formation_energy_with_spin_orbit_eV_per_atom": -0.187, "band_gap_with_spin_orbit_eV": 0.0, "states_at_fermi_level_with_spin_orbit_per_eV_per_atom": 0.33, "dimensions_of_bonding": 3, "is_polar": false, "nearest_neighbours_Å": {"Ni–Ge": 2.49, "Ni–Ni": 2.49, "Ni–Sb": 2.54}, "neighbours": {"Ni1": "4 Sb at 2.54 Å and 8 Ni at 2.61 Å [cuboctahedron]", "Ni2": "4 Ge at 2.49 Å and 8 Ni (4 at 2.50 and 4 at 2.54 Å) [cuboctahedron]", "Ni3": "8 Ni (4 at 2.49 and 4 at 2.50 Å) and 4 Ge at 2.54 Å [cuboctahedron]", "Ni4": "8 Ni (2 at 2.49, 4 at 2.54 and 2 at 2.61 Å), 2 Ge at 2.50 Å and 2 Sb at 2.61 Å [cuboctahedron]", "Ge": "12 Ni (4 at 2.49, 4 at 2.50 and 4 at 2.54 Å) [cuboctahedron]", "Sb": "12 Ni (4 at 2.54 and 8 at 2.61 Å) [cuboctahedron]"}, "shortest_distances_of_other_pairs_Å": {"Ge–Ge": 3.44, "Sb–Sb": 3.6, "Ge–Sb": 3.63}, "lowest_mixture_of_other_formulas": [{"formula": "Ni3Ge", "space_group": "Pm-3m", "share_of_atoms": 0.667, "formation_energy_eV_per_atom": -0.244, "structure_is_from": "the Materials Project"}, {"formula": "NiSb", "space_group": "P6_3/mmc", "share_of_atoms": 0.167, "formation_energy_eV_per_atom": -0.255, "structure_is_from": "the Materials Project"}, {"formula": "Ni", "share_of_atoms": 0.167}], "energy_above_that_mixture_meV_per_atom": 17}, "notes_on_the_results": {"notes": ["The relaxed crystal is itself among the listed phases, one from Alexandria.", "No lower state came from starting with parallel or opposed spins."]}, "run_times": {"relaxation_and_ground_state": ["The learned potential PET-OMat, first guess at the structure, which DFT may not use (12 atoms): 8 s on 4 vCPUs (AMD EPYC).", "r²SCAN single point, 11 runs (12 atoms): from 13 s (256 k-points, light settings) to 48 s (256 k-points, spin-polarised, light settings) on 4 vCPUs, summing to 5.2 min.", "r²SCAN single point (24 atoms, 128 k-points, spin-polarised, light settings): 36 s on 16 vCPUs (AMD EPYC).", "r²SCAN relaxation (12 atoms, 256 k-points, 5 steps): 10 s on 16 vCPUs (AMD EPYC).", "r²SCAN single point with band energies (12 atoms, 324 k-points, bands at 170 k-points): 11 s on 16 vCPUs (AMD EPYC).", "r²SCAN single point with density of states (12 atoms, 128 k-points, 1,024-point k-mesh for the density of states): 20 s on 4 vCPUs (AMD EPYC).", "r²SCAN+SOC single point with density of states (12 atoms, 128 k-points, 1,024-point k-mesh for the density of states): 27 s on 16 vCPUs (AMD EPYC).", "Together these used 45 vCPU-minutes."]}}